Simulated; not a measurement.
{"material": "amorphous Al₆₆Mg₃₄ oxide", "family": "amorphous high-κ oxides", "design": {"base": "Al", "second": "Mg", "second_percent": 34, "third": null, "third_percent": 0, "fourth": null, "fourth_percent": 0, "nitrogen": 0}, "nominal_atomic_percent": {"Al": 28.33, "Mg": 14.59, "O": 57.08}, "method": "The learned potential PET-MAD-S 1.6 cooled 6 melts of about 99 atoms (starting temperature 3100 to 3400 K) at 67 to 210 K/ps, with its pressure corrected to DFT's, to 45% of their starting temperature, and then to 300 K in a few ps. r²SCAN+rVV10 then relaxed each glass's atoms and volume at 0 K. Springs kept the hot anions from pairing. So fast a quench leaves more disorder than a real glass has, and the composition may really crystallise or unmix. VASP then calculated the cells in r²SCAN+rVV10 at one k-point, without spin. A cell counts as relaxed if no force is over 0.15 eV/Å. A learned potential proposes how the ions follow a strain or a field, and directions in which it slides are pinned. That can leave one cell's modulus a fifth too high. The moduli are Voigt's averages, an upper bound. Neighbours are counted within 1.32 times the cation's usual distance to its three nearest anions, and their means are over the cations. The mean bond length averages each kind of bond's median. The formation energy is from the elements' crystals and molecules, whose runs had their own cutoff and k-meshes, with no correction. The electrons' responses are plain r²SCAN's. The spectrum is of independent electrons on a finer mesh, with the empty bands raised by HSE06's shift. Tauc's line is fitted where α is 30,000 to 200,000 per cm, and no gap is given where it ends well below the cells' lowest transitions. The index is at 633 nm, from ε∞ in a finite field, with that spectrum's dispersion.", "check_against_measurements": {"summary": "Against measurements on dense films and bulk glasses of oxides and oxynitrides, this method's mean error, and its root-mean-square error in a change, were: density 1% low and 5% (45 cases); Young's modulus 18% low and 21% (29 cases); index 1% high and 3% (34 cases); dielectric constant κ 3% low and 37% (76 cases); Tauc gap 13% low and 23% (31 cases, and 1 with no value). Over amorphous materials of all sorts, they were 1% high and 2% for 50 bond lengths, and 1% high and 13% for 53 coordination numbers. No formation energy or thermal conductivity was compared.", "properties": {"density": {"bar": "met", "least_change_taken_as_resolved": "12%"}, "Young's modulus": {"bar": "missed, with an error in a change of 21% (23% among films), against a bar of 11% and 64% for predicting no change", "least_change_taken_as_resolved": "26%"}, "refractive index": {"bar": "missed, with an error in a change of 4.1% among films, against a bar of 3.5% and 19% for predicting no change", "least_change_taken_as_resolved": "7%"}, "dielectric constant κ": {"bar": "missed, with an error in a change of 37% (45% among films), against a bar of 15% and 90% for predicting no change", "least_change_taken_as_resolved": "57%"}, "Tauc gap": {"bar": "missed, with an error in a change of 23%, against a bar of 9% and 39% for predicting no change", "least_change_taken_as_resolved": "26%"}, "mean bond length": {"bar": "missed, with an error in a change of 2.7% among films, against a bar of 2% and 22% for predicting no change", "least_change_taken_as_resolved": "4%"}, "mean coordination number": {"bar": "missed, with an error in a change of 13% (15% among films), against a bar of 10% and 69% for predicting no change", "least_change_taken_as_resolved": "17%"}}}, "density_g_per_cm3": {"mean": 2.989, "standard_error": 0.026, "cells": 6}, "youngs_modulus_gpa": {"mean": 133.392, "standard_error": 1.839, "cells": 6}, "refractive_index": {"mean": 1.648, "standard_error": 0.003, "cells": 4}, "static_dielectric_constant": {"mean": 7.857, "standard_error": 0.121, "cells": 4}, "tauc_gap_ev": {"mean": 5.078, "standard_error": 0.048, "cells": 4}, "mean_coordination": {"mean": 4.518, "standard_error": 0.028, "cells": 6}, "mean_bond_length_angstrom": {"mean": 1.875, "standard_error": 0.004, "cells": 6}, "formation_energy_ev_per_atom": {"mean": -3.13, "standard_error": 0.003, "cells": 6}, "reuss_lower_bound_on_youngs_modulus_gpa": 125.988, "neighbours": {"Al": {"O": {"number": 4.327, "median_distance_angstrom": 1.787}}, "Mg": {"O": {"number": 4.885, "median_distance_angstrom": 2.025}}, "O": {"Al": {"number": 2.145, "median_distance_angstrom": 1.787}, "Mg": {"number": 1.254, "median_distance_angstrom": 2.025}}}, "spectrum": {"note": "Near and below the gap it includes the defect states that so fast a quench leaves.", "photon_energy_ev": [4.1, 4.6, 5.1, 5.6, 6.1, 6.6, 7.1, 7.6, 8.1], "epsilon_2": [0.0, 0.0, 0.016, 0.073, 0.174, 0.365, 0.585, 0.806, 0.921]}, "notes_on_the_results": {"remarks": ["1 of the 6 melts showed Bragg peaks at first, and ended amorphous only when cooled again, faster.", "HSE06's highest filled and lowest empty levels at Γ, which may be a defect's, lie 5.32, 4.82, 4.85, 4.83 eV apart in the cells. It puts the six levels on each side of the gap 1.11 eV further apart, on average, than r²SCAN does.", "Tauc's line is fitted to the cells' mean r²SCAN spectrum of independent electrons, raised by that much, where α is 30,000 to 200,000 cm⁻¹. α first reaches 10,000 cm⁻¹ at 5.55 eV and 100,000 cm⁻¹ at 7.05 eV.", "The cells' own indices are 1.653, 1.645, 1.641, 1.653, and those cells' mean density is 2.956 g/cm³."]}, "run_times": ["melt and quench on the learned potential PET-MAD-S 1.6 (with VASP's single points, to correct its pressure), 6 runs (98 to 100 atoms): 5,500 to 12,747 s each on 4 vCPUs (AMD EPYC).", "r²SCAN+rVV10 relaxation in VASP, 6 runs (98 to 100 atoms): 167 to 537 s each on 16 vCPUs (AMD EPYC, Intel Xeon).", "r²SCAN response to a field in VASP, 4 runs (98 to 100 atoms): 718 to 1,243 s each on 16 vCPUs (AMD EPYC).", "r²SCAN+rVV10 force constants in VASP, 4 runs (98 to 100 atoms): 609 to 1,069 s each on 16 vCPUs (AMD EPYC).", "r²SCAN+rVV10 elastic constants in VASP, 6 runs (98 to 100 atoms): 534 to 1,106 s each on 16 vCPUs (AMD EPYC).", "HSE06 levels in VASP, 4 runs (98 to 100 atoms): 93 to 196 s each on 16 vCPUs (AMD EPYC, Intel Xeon).", "r²SCAN optical spectrum in VASP, 4 runs (98 to 100 atoms): 336 to 815 s each on 16 vCPUs (AMD EPYC, Intel Xeon)."]}